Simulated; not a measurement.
{"formula": "Li6CrF12", "space_group": "R-3", "property": "Bader charges", "method": {"name": "r²SCAN, with Bader's analysis of the density", "program": "our DFT code", "known_error": "In our tests on over 100 crystals, our DFT code's and VASP's mean charges of an element differed by 0.01 e in the median, and by about 0.3 e at most, in perchlorates, where our DFT code's match a calculation with all the electrons."}, "notes": ["Sites are numbered by element in the order of the structure's list, and are given only where an element's atoms differ by 0.05 e or more.", "A Bader charge is not an oxidation state: in a salt it's usually smaller, and in an alloy it also counts how the atoms share the space.", "Our own script averages the atoms' charges, and gives any maximum of the density on a bond between two like atoms of a non-metal or metalloid to those atoms."], "structure": {"cell": {"a": 8.737, "c": 8.576}, "sites": [["Li", "18f", -0.0044, 0.221, 0.6098], ["Cr", "3a", 0, 0, 0], ["F", "18f", 0.0027, 0.1631, 0.8826], ["F", "18f", -0.0039, 0.2115, 0.382]], "relaxed_in": "r²SCAN", "starting_structure": "a calculated one from the Alexandria database"}, "values": {"mean_charges_e": {"Li": 0.92, "Cr": 2.53, "F": -0.67}, "charges_of_unlike_sites_e": {"F1": -0.51, "F2": -0.83}, "mean_basin_volumes_Å3": {"Li": 3.0, "Cr": 5.5, "F": 13.8}}, "ground_state": {"method": "r²SCAN", "program": "our DFT code", "energy_above_hull_meV_per_atom": 68, "magnetic_order": "none"}, "notes_on_the_results": {"notes": ["The remaining notes are on the crystal's structure and ground state.", "At its size, the gap in r²SCAN is typically 20 to 40% too narrow, by our tests, and can be under half the real one."]}, "run_times": {"this_property": ["Our DFT code, r²SCAN single point with Bader charges (19 atoms, 250 k-points): 4 s on 16 vCPUs (AMD EPYC)."]}}